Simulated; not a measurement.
{"formula": "WNi4Pt4", "space_group": "I4/mmm", "property": "electric field gradients and quadrupole couplings", "method": {"name": "r²SCAN", "program": "our DFT code", "known_error": "These runs use our DFT code's usual PAW data, as the ground state did."}, "notes": ["The gradients are for atoms at rest. Vzz is the tensor's principal value of largest size. A coupling is the size of eQVzz/h, for the isotope's tabulated quadrupole moment Q (Stone, IAEA, INDC(NDS)-0833, 2021).", "Spin–orbit coupling is left out, which can move the gradients at and beside W and Pt. In our tests it moved some heavy elements' by next to nothing, and Bi's in Bi₂Se₃ by over half.", "We haven't compared a gradient at W and Pt with measurement, so the known error doesn't cover it.", "The gradients are those of the magnetic state, whose order, uneven filling of the orbitals or slight distortion can give a site a gradient or an asymmetry that the structure's symmetry forbids. Where it makes a site's atoms differ, the largest is given. An NQR line leaves out the hyperfine field of that order, which would split it.", "The remaining notes are on the crystal's structure and ground state.", "r²SCAN can give a metal moments that are too large, or that the real one lacks, and can choose the wrong order."], "caution": "Some of these results are doubtful; see the notes after them.", "values": {"sites": {"W": {"Vzz_1e21_V_per_m2": -13.0, "asymmetry": 0.0}, "Ni": {"Vzz_1e21_V_per_m2": -1.75, "asymmetry": 0.83, "isotope": "61Ni", "quadrupole_coupling_size_MHz": 6.85, "highest_NQR_line_MHz": 3.8}, "Pt": {"Vzz_1e21_V_per_m2": 6.84, "asymmetry": 0.13, "Vzz_axis": "along c"}}}, "structure": {"cell": {"a": 7.993, "c": 3.772}, "sites": [["W", "2a", 0, 0, 0], ["Ni", "8i", 0.3383, 0, 0], ["Pt", "8h", 0.3337, 0.3337, 0]], "relaxed_in": "r²SCAN", "starting_structure": "a calculated one from the Alexandria database"}, "ground_state": {"method": "r²SCAN", "program": "our DFT code", "energy_above_hull_meV_per_atom": 97, "magnetic_order": "ferromagnetic", "kind_of_order_is_decided_in_this_method": false}, "notes_on_the_results": {"notes": ["By Löwdin's projections in our DFT code, Pt's d orbitals hold 8.96 electrons, and dxy + dx²−y² − (dxz + dyz)/2 − dz² is +0.03, with z along the axis of Vzz. These counts move charge from anions to cations, so they compare only between sites with like neighbours, and to about 0.03 electron. A positive imbalance makes Vzz more positive, but uneven p orbitals, which aren't counted, often outweigh it.", "The gradient at Pt is what is left of large parts that cancel.", "The gradient at Ni is less sure than the known error says. In our repeats of gradients over 0.3 × 10²¹ V/m² that passed our other checks, our DFT code's and VASP's sizes differed by over a quarter at 17 of 48 sites of Ni, against 4% of the sites of most other elements.", "At W and Ni, a coarser mesh of k-points may change the gradient by up to a quarter, or by 0.04 × 10²¹ V/m² where it is small.", "Where the asymmetry is near 1, Vzz's sign and axis say little.", "The remaining notes are on the crystal's structure and ground state.", "The magnetic order is undecided, since the lowest states are too close to rank with confidence."]}, "run_times": {"this_property": ["Our DFT code, r²SCAN single point with electric field gradients (9 atoms, 3,993 k-points, spin-polarised): 4.0 min on 16 vCPUs (Intel Xeon).", "Our DFT code, r²SCAN single point with electric field gradients on a coarser k-mesh as a check (9 atoms, 1,536 k-points, spin-polarised): 4.9 min on 4 vCPUs (Intel Xeon).", "Our DFT code, r²SCAN single point (9 atoms, 1,296 k-points, spin-polarised): 71 s on 16 vCPUs (AMD EPYC).", "Together these used 1.7 vCPU-hours."]}}